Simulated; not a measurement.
{"formula": "Rb2PdPoO6", "space_group": "P-3m1", "property": "electric field gradients and quadrupole couplings", "method": {"name": "r²SCAN", "program": "dft", "known_error": "In our tests on 74 crystals, 83 quadrupole couplings of various elements lay typically 10% from the measured ones, and within 25% four times in five, though small ones can be far off."}, "notes": ["The gradients are for atoms at rest. Vzz is the tensor's principal value of largest size. A coupling is the size of eQVzz/h, for the isotope's tabulated quadrupole moment Q (Stone, IAEA, INDC(NDS)-0833, 2021).", "Spin–orbit coupling is left out, which can move the gradients at and beside Po. In our tests it moved some heavy elements' by next to nothing, and Bi's in Bi₂Se₃ by over half.", "We haven't compared a gradient at Po with measurement, so the known error doesn't cover it.", "The remaining notes are on the crystal's structure and ground state.", "Nearly all the compounds of Po from which the hull is built are copies of like elements' compounds, so a missing competing phase is likelier than usual.", "In our tests on compounds of Rh, Ir, Pd, Pt or Au with oxygen or a halogen, the gap in r²SCAN was typically 30 to 50% narrower than HSE06's, which may itself be too wide."], "structure": {"cell": {"a": 6.184, "c": 5.535}, "sites": [["Rb", "2d", "1/3", "2/3", 0.1543], ["Pd", "1a", 0, 0, 0], ["Po", "1b", 0, 0, 0.5], ["O", "6i", 0.1411, 0.8589, 0.7586]], "relaxed_in": "r²SCAN", "starting_structure": "a guess, made by putting other elements into another crystal's structure, with its cell estimated from like compounds, by learned potentials and a fit to DFT's volumes"}, "values": {"sites": {"Rb": {"Vzz_1e21_V_per_m2": 2.56, "asymmetry": 0.0, "Vzz_axis": "along c", "isotope": "87Rb", "quadrupole_coupling_size_MHz": 8.27, "highest_NQR_line_MHz": 4.14}, "Pd": {"Vzz_1e21_V_per_m2": null}, "Po": {"Vzz_1e21_V_per_m2": -13.6, "asymmetry": 0.0}, "O": {"Vzz_1e21_V_per_m2": -14.2, "asymmetry": 0.34, "isotope": "17O", "quadrupole_coupling_size_MHz": 8.81, "highest_NQR_line_MHz": 2.59}}}, "ground_state": {"method": "r²SCAN", "program": "dft", "energy_above_hull_meV_per_atom": 32, "magnetic_order": "none"}, "notes_on_the_results": {"notes": ["In 10²¹ V/m², Vzz comes out as +9.07 (asymmetry 0.00) at Pd. That isn't given as a value, since it's what is left of large parts that cancel, on which our codes have disagreed."]}, "run_times": {"this_property": ["r²SCAN single point with electric field gradients (10 atoms, 243 k-points): 6 s on 4 vCPUs (AMD EPYC)."]}}